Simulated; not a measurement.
{"formula": "EuPo", "space_group": "Fm-3m", "property": "orbital make-up of the electronic states", "method": {"name": "r²SCAN+rVV10, with Löwdin's projections of the states", "program": "our DFT code", "known_error": "In our tests on 61 crystals, our DFT code and VASP agreed within 0.05 eV on a centre and 1 point on a share nine times in ten, but another choice of orbitals often changes a share by 10 to 60% of itself, and typically moves a centre by 0.1 eV, or by 0.3 for an early metal's d and 0.7 for a metal's p."}, "notes": ["Our DFT code projects the states on free atoms' orbitals, made orthogonal by Löwdin's method, and our own script averages over energy, so counts and shares are approximate.", "A shell's centre is the mean energy of the middle 80% of its filled states, over all its element's atoms, and its marks are the means around their 10% and 90% points. Its count includes its share of the bonds, so a formally empty shell has one too.", "Energies are from the Fermi level, and states are counted down to −12 eV, or −17 for Eu 5d and Po 6p. A shell may have gaps between its marks, so its centre is a mean and needn't be a level. Weight in a distant band can pull a mark far out, and the centre too.", "Densities of states are of both spins, and are converged to about 5%, except beside narrow peaks and in dips. Those at the Fermi level are averaged over about 0.1 eV, so beside a steep edge they take in its tail.", "The rest of the states lies in shells that aren't named, such as most elements' outer s, or in no orbital, as between the atoms. Most metals' empty p shells aren't projected on, so their neighbours' counts and shares take in part of that weight.", "The d shell of Eu is wide enough to take in part of the neighbours' states, so its weight in the filled states and at the Fermi level can be too high.", "These states are calculated without spin–orbit coupling, which would split Eu 4f and Po 6p.", "The remaining notes are on the crystal's structure and ground state.", "Nearly all the compounds of Po from which the hull is built are copies of like elements' compounds, so a missing competing phase is likelier than usual.", "r²SCAN puts Eu's filled 4f levels too high, which narrows the gap of a compound of divalent Eu or closes it, and its volume can be 5% too small."], "caution": "The crystal's structure or ground state is in some doubt; see the notes after the results.", "values": {"filled_shells": {"Eu 5d": {"electrons_per_atom": 1.4, "centre_eV": -3.86, "lower_mark_eV": -12.3, "upper_mark_eV": -1.8}, "Eu 4f": {"electrons_per_atom": 6.9, "centre_eV": -0.33, "lower_mark_eV": -0.4, "upper_mark_eV": -0.3}, "Po 6p": {"electrons_per_atom": 4.5, "centre_eV": -3.04, "lower_mark_eV": -4.1, "upper_mark_eV": -2.3}}, "states_at_the_fermi_level_per_eV_per_atom": 0.13, "mean_states_per_eV_per_atom_in_ranges_from_the_fermi_level": {"−1.5 to 0 eV": 2.33, "−0.3 to 0 eV": 3.4, "0 to 0.3 eV": 0.068, "0 to 1.5 eV": 0.28}, "shares_at_the_fermi_level_percent": {"Eu 4f": 75, "Eu 5d": 15, "Po 6p": 9, "the rest": 1}, "states_at_the_fermi_level_per_eV_per_atom_of_its_element": {"Eu 5d": 0.039, "Eu 4f": 0.2, "Po 6p": 0.024}}, "structure": {"cell": {"a": 6.67}, "sites": [["Eu", "4a", 0, 0, 0], ["Po", "4b", 0.5, 0.5, 0.5]], "relaxed_in": "r²SCAN+rVV10", "starting_structure": "a measured one from the Crystallography Open Database"}, "ground_state": {"method": "r²SCAN+rVV10", "program": "our DFT code", "energy_above_hull_meV_per_atom": 0, "magnetic_order": "ferromagnetic"}, "notes_on_the_results": {"notes": ["Within 1.5 eV of the Fermi level the density of states, per eV and atom and averaged over about 0.1 eV, is highest (15.75) at −0.35 eV. It stays above half of that from −0.42 to −0.23 eV. Unaveraged, it is under 0.002, as in a gap or a very light band, from about −1.51 to −0.41 eV.", "The remaining notes are on the crystal's structure and ground state.", "Spin–orbit coupling takes the ground state's density of states at the Fermi level from 0.13 to 0.35 per eV per atom.", "r²SCAN+rVV10 can choose the wrong magnetic order in a metal."]}, "run_times": {"this_property": ["Our DFT code, r²SCAN+rVV10 single point with density of states (2 atoms, 9×9×9 k-mesh, 17×17×17 k-mesh for the density of states, spin-polarised): 24 s on 4 vCPUs (AMD EPYC)."]}}